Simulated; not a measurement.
{"formula": "RbSr2RuO5", "space_group": "Immm", "property": "magnetic ground state among collinear orders", "method": {"name": "r²SCAN", "program": "dft", "known_error": "On insulators without a U in our tests, it told rightly whether a magnet has a net moment or is an antiferromagnet in 124 of 135, missed measured ordered moments by 0.4 μB on average, and gave an order to 9 of 22 that really have none. Its competing phases and elements may have used any of our builds. Put on one zero, their energies agreed within 0.13 meV per atom in nine of ten, but about one magnetic run in fifty ended in another state."}, "notes": ["The moments are spins alone, and a site's is that within a sphere whose radius is about 0.4 of its atom's shortest bond. That holds only a third to three quarters of a 4d or 5d ion's spin.", "A label such as O2 counts that element's sites, in the structure's order."], "caution": "Some of these results are doubtful; see the notes after them.", "values": {"magnetic_order": "antiferromagnetic", "kind_of_order_is_decided_in_this_method": true, "net_moment_μB_per_formula_unit": 0.0, "site_moments_μB": {"Ru": [1.49, -1.49], "O2": [0.13, -0.13]}, "list_of_orders": [{"order": "the ground state's order (spins opposed in all of the Ru–Ru pairs at 3.96 Å, all at 6.23 Å and half at 6.75 Å)", "energy_meV_per_magnetic_atom": -67}, {"order": "spins opposed in all of the Ru–Ru pairs at 3.96 Å, half at 6.23 Å and half at 6.75 Å", "energy_meV_per_magnetic_atom": -66}, {"order": "spins opposed in all of the Ru–Ru pairs at 3.96 Å, none at 6.23 Å and half at 6.75 Å", "energy_meV_per_magnetic_atom": -65}, {"order": "spins opposed in none of the Ru–Ru pairs at 3.96 Å, all at 6.23 Å and half at 6.75 Å", "energy_meV_per_magnetic_atom": -2.6}, {"order": "parallel spins", "energy_meV_per_magnetic_atom": 0}]}, "structure": {"cell": {"a": 3.913, "b": 6.23, "c": 11.347}, "sites": [["Rb", "2a", 0, 0, 0], ["Sr", "4j", 0.5, 0, 0.2789], ["Ru", "2c", 0.5, 0.5, 0], ["O", "2d", 0.5, 0, 0.5], ["O", "8l", 0, 0.2135, 0.3714]], "relaxed_in": "r²SCAN", "starting_structure": "a calculated one from the Alexandria database"}, "ground_state": {"method": "r²SCAN", "program": "dft", "energy_above_hull_meV_per_atom": 0}, "notes_on_the_results": {"notes": ["By their coarse meshes of k-points, the list's energies can be several meV off.", "Spins are opposed in all of the Ru–Ru pairs at 3.91 Å. The spins form alternating (110) layers, 3.3 Å apart. The pairs that O bridges at over 140° are Ru–O–Ru at 3.91 Å (180°), all opposed.", "This is the lowest state found from seven collinear starts. The list's distances and energies, per Ru, are from rougher runs with fewer k-points, on the structure relaxed from parallel spins. With the two compared states relaxed and with the full k-points, this state lies 76 meV per Ru below parallel spins. The list leaves out further states, from −0.2 up.", "Without a U, the gap in r²SCAN of a compound with moments on an open d shell can be several times too narrow.", "The ground state leaves out spin–orbit coupling, which is strong on Ru, and can change or remove the moments, and with them the order and any gap."]}}